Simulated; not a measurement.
{"formula": "Ti3O3N2", "space_group": "Cmcm", "property": "point defect", "of": {"defect": "Nb on Ti's site", "site": ["Ti", "8f", 0, 0.1433, 0.5528]}, "method": {"name": "HSE06 supercell at one k-point, with the atoms held where r²SCAN left them after a search in PBEsol, and corrected for its size", "program": "VASP 6.6.1, with our DFT code for the band gap and the permittivities, and pydefect 0.10.1 for the correction", "known_error": "Twenty donors' levels were 0.13 eV from measured ones on average, but the eight deeper than 0.1 eV were 0.3 off and the worst 1.2."}, "notes": ["Charges from +1 to −1 were calculated, in a supercell of 80 atoms whose images lie 9.7 Å apart. There, at one mean-value k-point, away from Γ, VASP relaxed nine defect structures with PBEsol, and then, with r²SCAN, the best at each charge that the defect held. A relaxation stops, often at its first step in the second functional, once it is predicted to gain under 4 meV more in the first or 8 meV in the second, and that gain is counted. One that runs out of steps may have up to 50 meV left. The size correction (after Kumagai and Oba) uses a static permittivity of 22 to 58 by axis. Of two sites it is on the one that is lowest at a charge of +1, by 0.17 eV in PBEsol. Its other charges were started only there, and on another site its levels may differ.", "Only the nearest neighbours are listed, so longer bonds may be left out.", "In such a compound of Ti, HSE06's gap may be too wide as well as too narrow, and the levels' depths err with it.", "The remaining notes are on the crystal's structure and ground state.", "The gap in r²SCAN is typically 20 to 30% too narrow, by our tests."], "caution": "Some of these results are doubtful; see the notes after them.", "structure": {"cell": {"a": 3.814, "b": 9.749, "c": 9.833}, "sites": [["Ti", "4c", 0, 0.1992, 0.25], ["Ti", "8f", 0, 0.1433, 0.5528], ["O", "4c", 0, 0.7511, 0.25], ["O", "8f", 0, 0.0449, 0.118], ["N", "8f", 0, 0.3071, 0.0772]], "relaxed_in": "r²SCAN", "starting_structure": "a calculated one from the Materials Project"}, "values": {"host_band_gap_eV": 2.73, "stable_charges": [1, 0], "further_charges_may_be_stable": true, "transition_levels": [{"charges": "+1/0", "above_valence_band_eV": null, "below_conduction_band_eV": null}]}, "ground_state": {"method": "r²SCAN", "program": "our DFT code", "energy_above_hull_meV_per_atom": 14, "magnetic_order": "none"}, "notes_on_the_results": {"notes": ["VASP then ran HSE06 on three of the defect's structures and on the perfect cell, with the atoms held. Those are the states that were stable in r²SCAN or might become so, and the hybrid hasn't tested any other charge. The valence-band top is the perfect cell's highest level, moved by r²SCAN's step from its k-point to the true top, and the gap of 2.7 eV is HSE06's by our DFT code.", "A carrier is widely spread in the hybrid. In so small a cell its exchange with itself and the size correction then make its level too deep, so that isn't settled.", "As the Fermi level rises through the gap, the defect's charge goes from +1 to 0. (+1/0) isn't settled, and came out 2.67 eV above the valence-band top and 0.06 eV below the conduction-band bottom. No negative state was found to be stable in the gap (though the crossing (0/−1) lies only 0.13 eV inside the conduction band).", "Counting from the valence-band top, the study from r²SCAN's energies, in the same gap, has (+1/0) not settled.", "At a charge of +1, it has 3 O at 1.98 to 2.19 Å and 3 N at 2.00 to 2.07 Å, where Ti had 3 O at 1.93 to 2.20 Å and 3 N at 1.98 to 2.05 Å. At a charge of 0, with one unpaired electron and 57% of the atoms' spin on one Nb and five Ti, it has 3 O at 1.99 to 2.21 Å and 3 N at 2.00 to 2.07 Å, where Ti had 3 O at 1.93 to 2.20 Å and 3 N at 1.98 to 2.05 Å.", "At a charge of 0 a carrier has a wide orbital, which in so small a cell gains up to 0.14 eV too much by exchange with itself, so it may be bound that much less. At a charge of 0 the structure wasn't relaxed in the hybrid, and may spread the electron too far in so polar a crystal, so its level may be deeper.", "Where Nb has a partly filled d or f shell, its levels are less sure, since its structures and spins are r²SCAN's, and a hybrid too can misplace such a shell. At a charge of −1 the extra electrons spread widely from each of the search's usual starting structures that settled in PBEsol, whose conduction band lies too low. So four distorted starting structures were relaxed again at a k-point where that band lies 0.14 eV higher. None gave a settled structure with those electrons localised in the gap. A DX centre isn't ruled out.", "Another form of this crystal is 4 meV per atom lower, so this one may be unstable to a distortion that this supercell can't hold."]}, "run_times": {"this_property": ["Our DFT code, r²SCAN single point (16 atoms, 48 k-points): 15 s on 4 vCPUs (Intel Xeon).", "Our DFT code, HSE06 single point with band energies (16 atoms, 81 k-points, bands at 3 k-points): 98 s on 16 vCPUs (AMD EPYC).", "Our DFT code, r²SCAN single point with band energies (16 atoms, 108 k-points, bands at 4 k-points): 11 s on 4 vCPUs (AMD EPYC).", "Our DFT code, r²SCAN DFPT Γ-point phonons, permittivity and Born charges with their ground state (16 atoms, 80 k-points, further k-points of its own for the field's response): 36 s on 16 vCPUs (AMD EPYC).", "pydefect, finite-size charge corrections, 17 runs: 2 to 4 s each on 4 vCPUs, summing to 43 s.", "Its runs, timed or not, include those on the perfect crystal, and the semilocal search for the defect's structures."]}}